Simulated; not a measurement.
{"formula": "NbNi2Pt2", "space_group": "C2/c", "property": "electric field gradients and quadrupole couplings", "method": {"name": "r²SCAN", "program": "our DFT code", "known_error": "These runs use's own PAW data, which differ from the ground state's."}, "notes": ["The gradients are for atoms at rest. Vzz is the tensor's principal value of largest size. A coupling is the size of eQVzz/h, for the isotope's tabulated quadrupole moment Q (Stone, IAEA, INDC(NDS)-0833, 2021).", "Spin–orbit coupling is left out, which can move the gradients at and beside Pt. In our tests it moved some heavy elements' by next to nothing, and Bi's in Bi₂Se₃ by over half.", "We haven't compared a gradient at Pt with measurement, so the known error doesn't cover it."], "caution": "Some of these results are doubtful; see the notes after them.", "structure": {"cell": {"a": 9.246, "b": 4.58, "c": 6.93, "beta": 110.09}, "sites": [["Nb", "4e", 0, 0.1885, 0.25], ["Ni", "8f", 0.0999, 0.3358, 0.9479], ["Pt", "8f", 0.1889, 0.1771, 0.6485]], "relaxed_in": "r²SCAN", "starting_structure": "a calculated one from the Alexandria database"}, "values": {"sites": {"Nb": {"Vzz_1e21_V_per_m2": -3.78, "asymmetry": 0.78, "isotope": "93Nb", "quadrupole_coupling_size_MHz": 29.2, "highest_NQR_line_MHz": 4.63}, "Ni": {"Vzz_1e21_V_per_m2": -2.53, "asymmetry": 0.25, "isotope": "61Ni", "quadrupole_coupling_size_MHz": 9.91, "highest_NQR_line_MHz": 5.01}, "Pt": {"Vzz_1e21_V_per_m2": -8.24, "asymmetry": 0.03, "Vzz_axis": "at 49° to its shortest bond (to Ni)"}}}, "ground_state": {"method": "r²SCAN", "program": "our DFT code", "energy_above_hull_meV_per_atom": 108, "magnetic_order": "none"}, "notes_on_the_results": {"notes": ["Among the atoms of Pt, Vzz lies along 2 different directions.", "By Löwdin's projections in our DFT code, Pt's d orbitals hold 8.94 electrons, and dxy + dx²−y² − (dxz + dyz)/2 − dz² is −0.06, with z along the axis of Vzz. These counts move charge from anions to cations, so they compare only between sites with like neighbours, and to about 0.03 electron. A positive imbalance makes Vzz more positive, but uneven p orbitals, which aren't counted, often outweigh it.", "The gradient at Pt is what is left of large parts that cancel.", "The gradient at Ni is less sure than the known error says. In our repeats of gradients over 0.3 × 10²¹ V/m² that passed our other checks, our DFT code's and VASP's sizes differed by over a quarter at 17 of 48 sites of Ni, against 4% of the sites of most other elements.", "At Nb and Ni, a coarser mesh of k-points may change the gradient by up to a quarter, or by 0.04 × 10²¹ V/m² where it is small."]}, "run_times": {"this_property": ["Our DFT code, r²SCAN single point with electric field gradients (10 atoms, 3,240 k-points): 38 s on 16 vCPUs (Intel Xeon).", "Our DFT code, r²SCAN single point with electric field gradients on a coarser k-mesh as a check (10 atoms, 1,568 k-points): 57 s on 16 vCPUs (Intel Xeon).", "Our DFT code, r²SCAN single point (10 atoms, 756 k-points): 14 s on 16 vCPUs (AMD EPYC).", "Together these used 29 vCPU-minutes."]}}